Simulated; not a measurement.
{"formula": "Ti2CBi", "space_group": "Pmmn", "property": "electric field gradients and quadrupole couplings", "method": {"name": "r²SCAN+rVV10", "program": "dft", "known_error": "In our tests on 74 crystals, 83 quadrupole couplings of various elements lay typically 10% from the measured ones, and within 25% four times in five, though small ones can be far off."}, "notes": ["The gradients are for atoms at rest. Vzz is the tensor's principal value of largest size. A coupling is the size of eQVzz/h, for the isotope's tabulated quadrupole moment Q (Stone, IAEA, INDC(NDS)-0833, 2021, and for Bi arXiv:2503.19488). A site's number counts its element's sites in the structure's order. The gradients are calculated with harder PAW data than usual, which can change the gradients at elements other than Bi by about a tenth.", "Spin–orbit coupling is left out, which can move the gradients at and beside Bi. In our tests it moved some heavy elements' by next to nothing, and Bi's in Bi₂Se₃ by over half."], "caution": "Some of these results are doubtful; see the notes after them.", "structure": {"origin_choice": 2, "cell": {"a": 3.12, "b": 4.242, "c": 10.633}, "sites": [["Ti", "2a", 0.25, 0.25, 0.0589], ["Ti", "2a", 0.25, 0.25, 0.7904], ["C", "2b", 0.25, 0.75, 0.0773], ["Bi", "2a", 0.25, 0.25, 0.353]], "relaxed_in": "r²SCAN+rVV10", "starting_structure": "a guess, made by putting other elements into another crystal's structure, and relaxing or resizing it with learned potentials"}, "values": {"sites": {"Ti1": {"Vzz_1e21_V_per_m2": -4.25, "asymmetry": 0.86, "isotope": "49Ti", "quadrupole_coupling_size_MHz": 25.4, "highest_NQR_line_MHz": 5.02}, "Ti2": {"Vzz_1e21_V_per_m2": -4.98, "asymmetry": 0.96, "isotope": "49Ti", "quadrupole_coupling_size_MHz": 29.7, "highest_NQR_line_MHz": 5.75}, "C": {"Vzz_1e21_V_per_m2": -0.12, "asymmetry": 0.04}, "Bi": {"Vzz_1e21_V_per_m2": 53.5, "asymmetry": 0.35, "Vzz_axis": "along a (towards a neighbouring Bi)", "isotope": "209Bi", "quadrupole_coupling_size_MHz": 546, "highest_NQR_line_MHz": 90.0}}}, "ground_state": {"method": "r²SCAN+rVV10", "program": "dft", "energy_above_hull_meV_per_atom": 0, "magnetic_order": "none"}, "notes_on_the_results": {"notes": ["By Löwdin's projections, Bi's p orbital along the axis of Vzz holds 0.98 electrons, and the two across it 1.27 each on average. These counts move charge from anions to cations, so they compare only between sites with like neighbours, and to about 0.03 electron. In our tests such counts followed large changes of a gradient, but not always those of about 10%.", "At Ti1, Ti2 and C, a coarser mesh of k-points may change the gradient by up to a quarter, or by 0.04 × 10²¹ V/m² where it is small.", "Where the asymmetry is near 1, Vzz's sign and axis say little.", "The remaining notes are on the crystal's structure and ground state.", "The crystal's relaxation moved far from the starting structure.", "The crystal's relaxation began in space group P2_1/m with 8 atoms in the primitive cell, and ended within 0.03 Å of the higher symmetry of space group Pmmn."]}, "run_times": {"this_property": ["r²SCAN+rVV10 single point with electric field gradients, 2 runs (8 atoms, 800 eV cutoff): 40 s (1,320 k-points) and 72 s (2,704 k-points) on 16 vCPUs (AMD EPYC).", "r²SCAN+rVV10 single point (8 atoms, 648 k-points): 14 s on 16 vCPUs (AMD EPYC).", "Together these used 34 vCPU-minutes."]}}